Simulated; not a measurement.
{"formula": "BaLu2O4", "space_group": "Fd-3m", "property": "effective masses", "method": {"name": "r²SCAN without spin–orbit coupling or phonons, as the bare bands' conductivity masses, averaged over each edge's carriers at 300 K", "program": "The DFT code and BoltzTraP2 26.3.1", "known_error": "In our tests against HSE06 with spin–orbit coupling, r²SCAN's mean masses were 8% off for the electrons of 12 semiconductors and 13% off for the holes of nine, which were mostly too light."}, "notes": ["The distance to the next band is the least at one k-point, among the states within 0.1 eV of the edge.", "r²SCAN puts lutetium's filled 4f level too high, so it may form the valence top here or mix into it, where a real crystal's doesn't.", "The remaining notes are on the crystal's structure and ground state.", "The gap in r²SCAN is typically 20 to 30% too narrow, by our tests."], "caution": "The crystal's structure or ground state is in some doubt; see the notes after the results.", "values": {"electron_mass_mₑ": 0.42, "electron_density_of_states_mass_mₑ": 0.41, "effective_density_of_conduction_states_at_300_K_per_cm3": 6.7e+18, "conduction_bottom_at": "Γ", "distance_to_the_next_conduction_band_eV": 0.94, "hole_mass_mₑ": 1.6, "hole_density_of_states_mass_mₑ": 5.7, "effective_density_of_valence_states_at_300_K_per_cm3": 3.4e+20, "valence_top_at": "X", "distance_to_the_next_valence_band_eV": 0.0}, "structure": {"origin_choice": 2, "cell": {"a": 9.787}, "sites": [["Ba", "8a", 0.125, 0.125, 0.125], ["Lu", "16d", 0.5, 0.5, 0.5], ["O", "32e", 0.2714, 0.2714, 0.2714]], "relaxed_in": "r²SCAN", "starting_structure": "a calculated one from the Open Quantum Materials Database"}, "ground_state": {"method": "r²SCAN", "program": "dft", "energy_above_hull_meV_per_atom": 45, "magnetic_order": "none"}, "notes_on_the_results": {"notes": ["Two bands meet at the valence top.", "The remaining notes are on the crystal's structure and ground state.", "Another structure of this formula, one from the Materials Project in space group Pnma, lies 45 meV per atom below the crystal."]}, "run_times": {"this_property": ["r²SCAN single point with band energies, 2 runs (14 atoms, 4×4×4 k-mesh): 11 s (bands at 10 k-points) and 13 s (bands at 16 k-points) on 4 vCPUs (AMD EPYC).", "r²SCAN single point with band energies, 4 runs (14 atoms, 4×4×4 k-mesh): from 10 s (bands at 95 k-points) to 25 s (bands at 320 k-points) on 16 vCPUs (AMD EPYC), summing to 65 s.", "BoltzTraP2, band interpolation and Boltzmann transport (14 atoms, 6 bands, 272 irreducible k-points): 10 s on 4 vCPUs (Intel Xeon).", "Together these used 20 vCPU-minutes."]}}